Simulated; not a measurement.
{"formula": "Sr4NpN5", "space_group": "I4", "property": "relaxed structure and formation energy", "method": {"name": "r²SCAN", "program": "dft", "known_error": "On compounds of Pa to Cm in our tests, with or without rVV10, it missed over 50 measured formation enthalpies by 0.07 to 0.08 eV per atom and 147 volumes by 2.2% on average."}, "notes": ["A learned potential took the relaxation's first steps, and DFT finished it. No distortion of lower symmetry was looked for, except any that an order of spins or orbitals brings, so the crystal may be unstable against one.", "The values with spin–orbit coupling rest on a further run, with no atom moved. All the others leave it out. With Pa to Cm we haven't tested the coupling's effect on the formation energy against measurement, and it can differ much between functionals and between programs.", "The hull is built from a list of measured and predicted phases of these elements, in the same method. Most of those were relaxed by a learned potential and then loosely by DFT, which in a few left the potential's cell as it was.", "In our tests the cohesive energies of Th to Cm missed by up to 1 eV per atom.", "A label such as N1 counts that element's sites, in the structure's order.", "The formation energy is relative to fcc Sr (ferromagnetic in r²SCAN, unlike the real metal; the moments lower that metal by about 8 meV per Sr atom), α-Np and N₂ molecules.", "Our list of phases has no other structure of this formula, so none was compared.", "Neptunium has no stable isotope, so this crystal is radioactive.", "With spin–orbit coupling a gap in r²SCAN is usually too narrow, so it needn't be nearer the real one than the gap without."], "values": {"formation_energy_eV_per_atom": -1.093, "energy_above_hull_meV_per_atom": 0, "cohesive_energy_eV_per_atom": 4.64, "band_gap_eV": 0.92, "gap_is_direct": false, "least_direct_gap_eV": 0.99, "density_g_per_cm3": 6.27, "volume_Å3_per_atom": 17.41, "magnetic_order": "none", "formation_energy_with_spin_orbit_eV_per_atom": -1.12, "band_gap_with_spin_orbit_eV": 0.68, "least_direct_gap_with_spin_orbit_eV": 0.78, "dimensions_of_bonding": 3, "is_polar": true, "nearest_neighbours_Å": {"Np–N": 2.08, "Sr–N": 2.57}, "neighbours": {"Sr": "6 N (5 at 2.57 to 2.68 and 1 at 3.12 Å) [SrN₆ octahedron, uneven bonds, angles 68 to 102°]", "Np": "6 N (4 at 2.08, 1 at 2.21 and 1 at 3.05 Å) [NpN₆ octahedron, uneven bonds]", "N1": "2 Np at 2.21 and 3.05 Å and 4 Sr at 2.57 Å", "N2": "1 Np at 2.08 Å and 5 Sr (4 at 2.62 to 2.68 and 1 at 3.12 Å)"}, "shortest_distances_of_other_pairs_Å": {"Sr–Sr": 3.6, "Sr–Np": 3.61}, "lowest_mixture_of_other_formulas": [{"formula": "Sr3NpN4", "space_group": "P2/c", "share_of_atoms": 0.8, "formation_energy_eV_per_atom": -1.186, "structure_is_by_analogy": true}, {"formula": "SrN", "space_group": "C2/m", "share_of_atoms": 0.2, "formation_energy_eV_per_atom": -0.679, "structure_is_from": "the Materials Project"}], "energy_above_that_mixture_meV_per_atom": -8}, "structure": {"cell": {"a": 8.142, "c": 5.252}, "sites": [["Sr", "8c", 0.1036, 0.2948, 0], ["Np", "2a", 0, 0, 0.4877], ["N", "2a", 0, 0, 0.0678], ["N", "8c", 0.0772, 0.2429, 0.5017]], "relaxed_in": "r²SCAN", "before_relaxation": {"source": "a calculated one from the Alexandria database", "space_group": "I4", "cell": {"a": 8.209, "c": 5.27}, "sites": [["Sr", "8c", 0.1051, 0.2948, 0], ["Np", "2a", 0, 0, 0.4869], ["N", "2a", 0, 0, 0.0702], ["N", "8c", 0.0768, 0.243, 0.5021]]}}, "notes_on_the_results": {"notes": ["Through its 6 N, Sr shares edges with 9 Sr and 3 Np, and corners with 5 Sr (Sr–N–Sr 158 to 164°) and 1 Np. Through its 6 N, Np shares edges with 12 Sr, and corners with 4 Sr and 2 Np (Np–N–Np 180°).", "The relaxed crystal is itself among the listed phases, one from Alexandria.", "No moments survive from a start with parallel spins.", "The band gap is indirect, from the zone-boundary point k = (0.5, 0.5, 0) to the zone-boundary point k = (1, 0, 0). The least direct gap lies at the zone-boundary point k = (0.5, 0.5, 0). Here k is in the reciprocal axes of the conventional cell.", "At its size, the gap in r²SCAN is typically 20 to 40% too narrow, by our tests, and can be under half the real one."]}, "run_times": {"relaxation_and_ground_state": ["The learned potential PET-OMat, first guess at the structure, which DFT may not use (10 atoms): 9 s on 4 vCPUs (Intel Xeon).", "r²SCAN single point, 3 runs (10 atoms): from 18 s (81 k-points) to 43 s (48 k-points, spin-polarised) on 4 vCPUs (Intel Xeon), summing to 99 s.", "r²SCAN single point (10 atoms, 48 k-points, spin-polarised): 24 s on 16 vCPUs (Intel Xeon).", "r²SCAN relaxation (10 atoms, 108 k-points, 8 steps): 2.0 min on 4 vCPUs (Intel Xeon).", "r²SCAN single point with band energies (10 atoms, 160 k-points, bands at 107 k-points): 29 s on 16 vCPUs (Intel Xeon).", "r²SCAN single point with band energies (10 atoms, 160 k-points, bands at 15 k-points): 32 s on 4 vCPUs (Intel Xeon).", "r²SCAN+SOC single point with band energies, 2 runs (10 atoms, 81 k-points): 50 s (bands at 11 k-points) and 2.3 min (with a search for the band edges over many further k-points) on 16 vCPUs (Intel Xeon).", "Together these used 82 vCPU-minutes."]}}